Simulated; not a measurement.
{"series": "RuCl(CO)* → RuCl* + CO*, on the clean faces of conductors", "what_changes": "the face", "about": "These values are gathered from the members' own records, and the series may have further members that aren't given here. A pair of members is compared in the methods that have both. The methods disagree on it if two put it in opposite orders, each by more than any stated margin, and it's otherwise too close to tell if one is within that margin. Signs are counted likewise. A percentage is null where the mean size is within the margin. Agreement between methods doesn't show that they're right.", "quantities": [{"quantity": "the reaction's energy, in eV", "methods_and_checks": ["Plane-wave PAW DFT. rev-vdW-DF2 made the structures and vibrations, from starts that learned potentials proposed, and r²SCAN+rVV10, optB88-vdW and RPBE are single points on those structures. optB88-vdW is close kin to rev-vdW-DF2, so their agreement shows little, and RPBE has no dispersion, so it binds large fragments too weakly. A star marks what is adsorbed. Each fragment is alone in its cell on a clean face, where a film that grows is crowded and rough. Energies are electronic, with no zero-point energy unless they say so. Against 9 binding energies of H, O and small molecules on Ru, Rh and Ir, derived from measurements, the mean absolute error was 0.33 eV (29% of the mean size) in rev-vdW-DF2, 0.49 (43%) in r²SCAN+rVV10, 0.33 (29%) in optB88-vdW and 0.29 (25%) in RPBE. In rev-vdW-DF2, all of them were too strong. RPBE's error is mostly that of NH₃ and two alkanes, which it binds too weakly or not at all. In rev-vdW-DF2, 7 differences between them of over 0.2 eV (0.61 on average) were 25% off, and 100% had the right sign. So rev-vdW-DF2 missed our pass mark (0.2 eV and 25%, with differences under 50% off and 85% right in sign). Trends between faces are barely tested. No measured case had a halogen, a precursor or a large ligand, or was on Mo or a compound. In all 26 whole reactions that were checked against tabulated enthalpies (of metal halides, carbonyls and RuO₄), all four methods put the way from the gaseous precursor to the film too far uphill, by a mean 1.6 to 1.9 eV a molecule (47% to 57% of the mean size). Their spread doesn't show this error, and how it's shared among the steps is unknown."], "members": [{"member": "CsCl-type RuSi(110)", "rev-vdW-DF2": 0.25, "r²SCAN+rVV10": 0.33, "optB88-vdW": 0.24, "RPBE": 0.09}, {"member": "Ru(0001)", "rev-vdW-DF2": 0.06, "r²SCAN+rVV10": 0.08, "optB88-vdW": 0.03, "RPBE": -0.23}, {"member": "RuAl(100)", "rev-vdW-DF2": 1.24, "r²SCAN+rVV10": 1.44, "optB88-vdW": 1.16, "RPBE": 1.01}, {"member": "RuAl(110)", "rev-vdW-DF2": -0.28, "r²SCAN+rVV10": -0.16, "optB88-vdW": -0.33, "RPBE": -0.58}], "agreement": {"margin": 0.05, "all methods but RPBE": {"on_each_member's_sign": {"agree": 3, "disagree": 0, "too_close_to_tell": 1}, "on_each_pair's_order": {"agree": 6, "disagree": 0}}, "all methods": {"on_each_member's_sign": {"agree": 3, "disagree": 1}, "on_each_pair's_order": {"agree": 6, "disagree": 0}}, "r²SCAN+rVV10 against rev-vdW-DF2": {"on_each_member's_sign": {"agree": 4, "disagree": 0}, "on_each_pair's_order": {"agree": 6, "disagree": 0}, "mean_difference": 0.105, "mean_absolute_difference_as_percent_of_the_mean_size": 23.0, "mean_absolute_difference_in_changes_between_members_as_percent_of_their_mean_size": 12.2}, "optB88-vdW against rev-vdW-DF2": {"on_each_member's_sign": {"agree": 3, "disagree": 0, "too_close_to_tell": 1}, "on_each_pair's_order": {"agree": 6, "disagree": 0}, "mean_difference": -0.0425, "mean_absolute_difference_as_percent_of_the_mean_size": 9.3, "mean_absolute_difference_in_changes_between_members_as_percent_of_their_mean_size": 4.8}, "RPBE against rev-vdW-DF2": {"on_each_member's_sign": {"agree": 3, "disagree": 1}, "on_each_pair's_order": {"agree": 6, "disagree": 0}, "mean_difference": -0.245, "mean_absolute_difference_as_percent_of_the_mean_size": 53.6, "mean_absolute_difference_in_changes_between_members_as_percent_of_their_mean_size": 10.1}}}, {"quantity": "the barrier, as the rise from the reactants to the highest of them, the top and the products, in eV", "methods_and_checks": ["Plane-wave PAW DFT. rev-vdW-DF2 made the structures and vibrations, from starts that learned potentials proposed, and r²SCAN+rVV10, optB88-vdW and RPBE are single points on those structures. optB88-vdW is close kin to rev-vdW-DF2, so their agreement shows little, and RPBE has no dispersion, so it binds large fragments too weakly. A star marks what is adsorbed. Each fragment is alone in its cell on a clean face, where a film that grows is crowded and rough. Energies are electronic, with no zero-point energy unless they say so. Against 15 barriers of small molecules on Ru, Rh, Ir and NiAl, derived from measurements (three are those of functionals that match molecular beams, one of them RPBE), the mean absolute error was 0.41 eV (46% of the mean size) in rev-vdW-DF2, 0.50 (55%) in r²SCAN+rVV10, 0.35 (39%) in optB88-vdW and 0.16 (18%) in RPBE. On average rev-vdW-DF2 put the 7 from the gas 0.56 eV (77%) too low, the 5 splittings on the surface 0.29 eV (31%) too low and the 3 recombinations 0.28 eV (22%) too high. In rev-vdW-DF2, 29 differences between them of over 0.2 eV (0.87 on average) were 58% off, and 86% had the right sign. So rev-vdW-DF2 missed our pass mark (0.2 eV and 25%, with differences under 50% off and 85% right in sign). RPBE met it. Trends between faces are barely tested. No measured case had a halogen, a precursor or a large ligand, or was on Mo or a silicide. In all 26 whole reactions that were checked against tabulated enthalpies (of metal halides, carbonyls and RuO₄), all four methods put the way from the gaseous precursor to the film too far uphill, by a mean 1.6 to 1.9 eV a molecule (47% to 57% of the mean size). Their spread doesn't show this error, and how it's shared among the steps is unknown."], "members": [{"member": "CsCl-type RuSi(110)", "r²SCAN+rVV10": 0.88, "optB88-vdW": 0.83, "RPBE": 0.98}, {"member": "Ru(0001)", "rev-vdW-DF2": 0.49, "r²SCAN+rVV10": 0.46, "optB88-vdW": 0.51, "RPBE": 0.53}, {"member": "RuAl(100)", "rev-vdW-DF2": 1.6, "r²SCAN+rVV10": 1.68, "optB88-vdW": 1.64, "RPBE": 1.66}, {"member": "RuAl(110)", "rev-vdW-DF2": 0.4, "r²SCAN+rVV10": 0.41, "optB88-vdW": 0.33, "RPBE": 0.2}]}]}